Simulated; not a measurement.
{"formula": "Ta2Mo2O11", "space_group": "R-3m", "property": "electronic permittivity and Born charges", "method": {"name": "HSE06 perturbation theory, with the ions held, on the structure from r²SCAN+rVV10", "program": "dft", "known_error": "In our tests of HSE06 on 19 crystals without moments, the electronic permittivity was typically 2% from the measured one, and at worst 35% too low."}, "notes": ["The indices and the reflectance, at normal incidence, hold well below the gap and above the vibrations, and the polarisability is by Clausius and Mossotti's relation. A single permittivity is a mean over directions, and the single index and the reflectance follow from the mean electronic permittivity. The principal indices are listed lowest first, and the birefringence is their spread.", "Tensors have x along a and y in the plane of a and b, and a Born tensor is that of the atom at its site's listed position, with a row for each direction of the field. An element's sites are numbered in the structure's order.", "The structure's stability wasn't tested in HSE06.", "The values leave out spin–orbit coupling.", "The remaining notes are on the crystal's structure and ground state.", "In a wide-gap oxide of Ti, V, Nb, Ta, Mo or W, the gap in r²SCAN+rVV10 is typically 0 to 15% below the measured edge of absorption, by our tests.", "With spin–orbit coupling a gap in r²SCAN+rVV10 is usually too narrow, so it needn't be nearer the real one than the gap without."], "values": {"electronic_permittivity": 3.91, "refractive_index": 1.98, "principal_refractive_indices": [1.895, 2.018, 2.018], "birefringence": 0.123, "reflectance_below_the_gap": 0.108, "electronic_polarisability_Å3_per_formula_unit": 26.9, "electronic_permittivity_tensor": [[4.07, 0, 0], [0, 4.07, 0], [0, 0, 3.59]], "born_charges_e": [{"site": "Ta", "mean": 8.61, "tensor": [[9.29, 0, 0], [0, 9.29, 0], [0, 0, 7.24]]}, {"site": "Mo", "mean": 4.98, "tensor": [[5.24, 0, 0], [0, 5.24, 0], [0, 0, 4.45]]}, {"site": "O1", "mean": -1.31, "tensor": [[-0.63, 0, 0], [0, -0.63, 0], [0, 0, -2.67]]}, {"site": "O2", "mean": -3.15, "tensor": [[-1.34, 0, 0], [0, -5.72, 2.51], [0, 2.12, -2.39]]}, {"site": "O3", "mean": -2.52, "tensor": [[-3.84, 1.67, 1.93], [1.67, -1.9, -1.11], [1.49, -0.86, -1.82]]}]}, "structure": {"cell": {"a": 5.639, "c": 24.923}, "sites": [["Ta", "6c", 0, 0, 0.127], ["Mo", "6c", 0, 0, 0.3842], ["O", "6c", 0, 0, 0.3159], ["O", "9d", 0.5, 0, 0.5], ["O", "18h", 0.1615, 0.8385, 0.0751]], "relaxed_in": "r²SCAN+rVV10", "starting_structure": "a calculated one from the Materials Project"}, "ground_state": {"method": "r²SCAN+rVV10", "program": "dft", "energy_above_hull_meV_per_atom": 16, "magnetic_order": "none"}, "run_times": {"this_property": ["HSE06 single point (15 atoms, 16 k-points): 11 s on 16 vCPUs (AMD EPYC).", "HSE06 DFPT permittivity and Born charges with their ground state, 2 runs (15 atoms): 2.5 min (16 k-points) and 5.3 min (49 k-points) on 16 vCPUs (AMD EPYC).", "Together these used 2.1 vCPU-hours."]}}